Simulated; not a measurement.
{"formula": "NbMn2", "space_group": "Cmcm", "property": "relaxed structure and ground state", "method": {"name": "r²SCANh", "program": "dft", "in_general": "The crystal is relaxed with density functional theory in a plane-wave PAW code, using r²SCANh, a hybrid of r²SCAN with a tenth of exact exchange, with spin. DFT starts from a learned potential's guess (PET-MAD or PET-OMat) where that lies near the starting structure, and from the starting structure too where the guess goes far. A few collinear magnetic orders are tried wherever a moment survives, and the relaxation keeps the starting symmetry unless such an order lowers it. All this is at 0 K, for perfectly ordered crystals, without zero-point energy, spin–orbit coupling, a Hubbard U or long-range dispersion forces. Here r²SCAN relaxes each crystal first and searches its magnetic orders. r²SCANh then relaxes it again on a coarser k-mesh, and its energy is corrected to the usual mesh by the change that r²SCAN shows between the two. That leaves an error of about 2 meV per atom in an insulator, and up to 20 in a metal. Where both functionals give a crystal no moments and a gap of over 0.15 eV, and r²SCAN shows that the coarser mesh displaces its structure, that is corrected in the same way.", "caveats": ["In a magnetic alloy or element, r²SCANh has several states of the d orbitals, and one of lower symmetry may lie below this one. In our tests in HSE06 one did in four of eight such metals, by 0.04 to 0.21 eV per atom."]}, "notes": ["In a magnetic alloy or element, r²SCANh has several states of the d orbitals, and one of lower symmetry may lie below this one. In our tests in HSE06 one did in four of eight such metals, by 0.04 to 0.21 eV per atom.", "r²SCANh began from r²SCAN's result, and ran on a coarser k-mesh. Its energy is corrected to the usual mesh by the change that r²SCAN shows between the two, which in a metal leaves it uncertain by 5 to 20 meV per atom."], "structure": {"cell": {"a": 5.262, "b": 8.808, "c": 8.184}, "sites": [["Nb", "8f", 0, 0.3479, 0.073], ["Mn", "4a", 0, 0, 0], ["Mn", "4c", 0, 0.8294, 0.25], ["Mn", "8g", 0.247, 0.593, 0.25]], "relaxed_in": "r²SCANh", "starting_structure": "a calculated one from the Materials Project", "before_relaxation": {"space_group": "P6_3/mmc", "cell": {"a": 5.088, "c": 7.937}, "sites": [["Nb", "4f", "1/3", "2/3", 0.0601], ["Mn", "2a", 0, 0, 0], ["Mn", "6h", 0.8302, 0.6604, 0.25]]}}, "values": {"volume_Å3_per_atom": 15.8, "density_g_per_cm3": 7.1, "formation_energy_eV_per_atom": 0.07, "band_gap_eV": 0.0, "magnetic_order": "antiferromagnetic", "net_spin_moment_μB_per_formula_unit": 0.0, "largest_atomic_spin_moment_μB": 3.69}, "notes_on_the_results": {"notes": ["Relaxed NbMn₂: space group Cmcm, 12 atoms in the primitive cell, 15.80 Å³ per atom, 7.10 g/cm³", "The crystal began in space group P6_3/mmc with 12 atoms in the primitive cell, and lost some of that symmetry.", "Neighbours: Nb has 4 Nb (1 at 2.90, 1 at 2.93 and 2 at 3.37 Å) and 12 Mn at 2.91 to 3.12 Å. Mn1 has 6 Mn (2 at 2.54 and 4 at 2.57 Å) and 6 Nb (4 at 3.01 and 2 at 3.12 Å) [icosahedron]. Mn2 has 6 Mn (2 at 2.45, 2 at 2.54 and 2 at 2.68 Å) and 6 Nb (4 at 3.01 and 2 at 3.07 Å) [icosahedron]. Mn3 has 6 Mn at 2.45 to 2.68 Å and 6 Nb (2 at 2.91 and 4 at 2.99 Å) [icosahedron].", "Formation energy: 0.070 eV per atom, from bcc Nb (space group Im-3m) and antiferromagnetic δ-Mn (space group Im-3m, not its usual form).", "Magnetism: antiferromagnetic, with no net moment. Spins are opposed in all of the Mn2–Mn3 pairs at 2.45 Å and in all of the Mn1–Mn2 pairs at 2.54 Å. The moments within atomic spheres, whose radii are about 0.4 of each atom's shortest bond and so grow with it, are Nb ±0.09, Mn1 ±3.69, Mn2 ±3.63, Mn3 ±3.65 μB. This order is the lowest that a search in r²SCAN found from 31 collinear starts.", "r²SCAN had relaxed the crystal to 14.68 Å³ per atom.", "Band gap (r²SCANh): none, so it is a metal."]}, "run_times": {"this_calculation": ["r²SCAN single point, 4 runs (12 atoms, spin-polarised): from 16 s (75 k-points) to 1.7 min (240 k-points, light settings) on 4 vCPUs, summing to 3.8 min.", "r²SCAN single point (12 atoms, 245 k-points, spin-polarised, light settings): 62 s on 16 vCPUs (AMD EPYC).", "r²SCAN relaxation, with its SCF unconverged (12 atoms, 320 k-points, spin-polarised, 2 steps): 80 s on 16 vCPUs (AMD EPYC).", "r²SCAN relaxation (12 atoms, 320 k-points, spin-polarised, 12 steps): 9.3 min on 16 vCPUs (AMD EPYC).", "r²SCAN single point, 17 runs (12 atoms, light settings): from 17 s (240 k-points, spin-polarised) to 2.5 min (245 k-points, spin-polarised) on 4 vCPUs, summing to 16 min.", "r²SCAN single point, 17 runs (spin-polarised): from 12 s to 41 s (both of those: 12 atoms, 245 k-points, light settings) on 16 vCPUs, summing to 6.4 min.", "r²SCAN relaxation, 4 runs (spin-polarised): from 31 s (12 atoms, 320 k-points, 7 steps) to 82 s (12 atoms, 320 k-points, 8 steps) on 16 vCPUs, summing to 3.2 min.", "r²SCANh single point, 2 runs (24 atoms, 54 k-points, spin-polarised): 10 to 11 min each on 32 vCPUs (AMD EPYC).", "r²SCANh relaxation (24 atoms, 54 k-points, spin-polarised, 6 steps): 28 min on 32 vCPUs (AMD EPYC).", "Together these used 33 vCPU-hours."]}}